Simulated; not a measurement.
{"formula": "CaMg2Ru", "space_group": "Cmcm", "property": "Bader charges", "method": {"name": "r²SCAN, with Bader's analysis of the density", "program": "our DFT code", "known_error": "In our tests on over 100 crystals, our DFT code's and VASP's mean charges of an element differed by 0.01 e in the median, and by about 0.3 e at most, in perchlorates, where our DFT code's match a calculation with all the electrons."}, "notes": ["A Bader charge is not an oxidation state: in a salt it's usually smaller, and in an alloy it also counts how the atoms share the space.", "Our own script averages the atoms' charges, and gives any maximum of the density on a bond between two like atoms of a non-metal or metalloid to those atoms.", "Electrons between the atoms, as in an electride, count as an atom's unless the density has a maximum there."], "structure": {"cell": {"a": 4.259, "b": 10.268, "c": 8.083}, "sites": [["Ca", "4c", 0, 0.0554, 0.25], ["Mg", "8f", 0, 0.3373, 0.0629], ["Ru", "4c", 0, 0.7647, 0.25]], "relaxed_in": "r²SCAN", "starting_structure": "a calculated one from the Alexandria database"}, "values": {"mean_charges_e": {"Ca": 1.27, "Mg": 1.18, "Ru": -3.62}, "mean_basin_volumes_Å3": {"Ca": 15.7, "Mg": 11.4, "Ru": 50.0}}, "ground_state": {"method": "r²SCAN", "program": "our DFT code", "energy_above_hull_meV_per_atom": 135, "magnetic_order": "none"}, "run_times": {"this_property": ["Our DFT code, r²SCAN single point with Bader charges (8 atoms, 540 k-points): 40 s on 4 vCPUs (Intel Xeon)."]}}